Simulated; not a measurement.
{"formula": "C6H4N2O2S3", "space_group": "P2_1/c", "property": "Bader charges", "method": {"name": "r²SCAN+rVV10, with Bader's analysis of the density", "program": "our DFT code", "known_error": "In our tests on over 100 crystals, our DFT code's and VASP's mean charges of an element differed by 0.01 e in the median, and by about 0.3 e at most, in perchlorates, where our DFT code's match a calculation with all the electrons."}, "notes": ["Sites are numbered by element in the order of the structure's list, and are given only where an element's atoms differ by 0.05 e or more.", "A Bader charge is not an oxidation state: in a salt it's usually smaller, and in an alloy it also counts how the atoms share the space.", "Our own script averages the atoms' charges, and gives any maximum of the density on a bond between two like atoms of a non-metal or metalloid to those atoms.", "The remaining notes are on the crystal's structure and ground state.", "In a crystal of molecules, the gap in r²SCAN+rVV10 was typically 35 to 45% narrower than by G₀W₀ in our tests."], "values": {"mean_charges_e": {"C": 0.17, "H": 0.14, "O": -1.37, "N": -1.25, "S": 1.21}, "charges_of_unlike_sites_e": {"C1": 0.51, "C2": 0.28, "C3": -0.29, "C4": -0.28, "C5": 0.52, "C6": 0.29, "S1": 0.44, "S2": 0.44, "S3": 2.75}, "mean_basin_volumes_Å3": {"C": 10.7, "H": 6.1, "O": 17.9, "N": 16.9, "S": 17.5}}, "structure": {"cell": {"a": 5.64, "b": 21.466, "c": 7.548, "beta": 112.72}, "sites": [["C", "4e", 0.0091, 0.0679, 0.2945], ["C", "4e", 0.1373, 0.5877, 0.5127], ["C", "4e", 0.2322, 0.0603, 0.2634], ["C", "4e", 0.3122, 0.2257, 0.2621], ["C", "4e", 0.4337, 0.7174, 0.2089], ["C", "4e", 0.4555, 0.6814, 0.7361], ["H", "4e", -0.0075, 0.0625, 0.4317], ["H", "4e", 0.1703, 0.191, 0.2549], ["H", "4e", 0.3375, 0.6728, 0.1879], ["H", "4e", 0.4212, 0.0478, 0.3647], ["O", "4e", 0.2196, 0.6, 0.8697], ["O", "4e", 0.4138, 0.0663, 0.715], ["N", "4e", 0.201, 0.5837, 0.3638], ["N", "4e", 0.302, 0.7294, 0.7078], ["S", "4e", 0.1793, 0.0731, 0.0291], ["S", "4e", 0.2335, 0.1976, 0.7356], ["S", "4e", 0.3601, 0.6039, 0.746]], "relaxed_in": "r²SCAN+rVV10", "starting_structure": "a measured one from the Crystallography Open Database"}, "ground_state": {"method": "r²SCAN+rVV10", "program": "our DFT code", "energy_above_hull_meV_per_atom": 347, "magnetic_order": "none"}, "run_times": {"this_property": ["Our DFT code, r²SCAN+rVV10 single point with Bader charges (68 atoms, 60 k-points): 52 s on 16 vCPUs (Intel Xeon)."]}}